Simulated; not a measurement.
{"formula": "Cd4Te3Se", "space_group": "Pmm2", "property": "Seebeck coefficient against doping and temperature", "of": {"carriers": "holes"}, "method": {"name": "Boltzmann equation at a constant relaxation time, on HSE06's bands with spin–orbit coupling, as our own script fitted them to its levels and r²SCAN's", "program": "The DFT code and BoltzTraP2 26.3.1", "known_error": "In our tests on 16 doped crystals with gaps under 1 eV in r²SCAN, it missed 66 measured coefficients by 20 μV/K in the median, and nine in ten by under 70. Our checks add no k-points between the lines that a note describes, so a value can occasionally be off by several times what they show, above all where many bands cross near an edge, as in a supercell."}, "notes": ["Each mass is that of one parabolic band with as many holes and the same conductivity or Seebeck coefficient.", "The values without an axis are for grains of all orientations side by side.", "While one sign of carrier conducts, the coefficient depends on how the relaxation time changes with energy, and not on its length. The second set of values has scattering in proportion to the density of states, which in doped crystals missed measurements by more, nearly always falling short, and sometimes had the wrong sign.", "Doping only moves the Fermi level in the static crystal's bands, which is crude at 10²¹ per cm³. Phonon drag and polarons are left out, and whether the crystal can be so doped or so heated isn't calculated.", "The remaining notes are on the crystal's structure and ground state.", "Without spin–orbit coupling, a narrow gap in r²SCAN+rVV10 of a compound of Sb, Te, Hg or Tl can be too wide as well as too narrow.", "With spin–orbit coupling a gap in r²SCAN+rVV10 is usually too narrow, so it needn't be nearer the real one than the gap without."], "values": {"net_doping_per_cm3": [1e+18, 1e+19, 1e+20, 1e+21], "seebeck_coefficient_microvolt_per_K": {"300 K": [424, 243, 113, 25], "600 K": [558, 364, 188, 53], "900 K": [622, 426, 237, 81]}, "seebeck_coefficient_with_scattering_by_density_of_states_microvolt_per_K": {"300 K": [317, 142, 55, 9], "600 K": [454, 263, 114, 22], "900 K": [509, 337, 163, 36]}, "seebeck_coefficient_by_axis_microvolt_per_K": {"a": {"300 K": [405, 223, 105, 19], "600 K": [543, 349, 180, 45], "900 K": [611, 415, 229, 75]}, "b": {"300 K": [452, 274, 125, 32], "600 K": [578, 382, 197, 62], "900 K": [634, 438, 246, 92]}, "c": {"300 K": [454, 268, 118, 29], "600 K": [572, 376, 194, 58], "900 K": [630, 434, 243, 82]}}, "conductivity_over_relaxation_time_1e18_per_ohm_m_s": {"300 K": [0.057, 0.54, 4.5, 34], "600 K": [0.046, 0.46, 4.3, 33], "900 K": [0.042, 0.41, 4.0, 32]}, "conductivity_over_relaxation_time_by_axis_1e18_per_ohm_m_s": {"a": {"300 K": [0.1, 0.93, 6.5, 45], "600 K": [0.072, 0.7, 6.2, 43], "900 K": [0.06, 0.6, 5.6, 41]}, "b": {"300 K": [0.027, 0.26, 2.8, 23], "600 K": [0.027, 0.27, 2.7, 23], "900 K": [0.026, 0.26, 2.5, 22]}, "c": {"300 K": [0.043, 0.42, 4.2, 34], "600 K": [0.041, 0.41, 4.0, 33], "900 K": [0.039, 0.38, 3.8, 32]}}, "undoped_seebeck_coefficient_microvolt_per_K": {"600 K": -670, "900 K": -451}, "undoped_seebeck_coefficient_with_scattering_by_density_of_states_microvolt_per_K": {"600 K": -975, "900 K": -652}, "undoped_seebeck_coefficient_by_axis_microvolt_per_K": {"a": {"600 K": -508, "900 K": -352}, "b": {"600 K": -815, "900 K": -543}, "c": {"600 K": -712, "900 K": -470}}, "undoped_conductivity_over_relaxation_time_1e18_per_ohm_m_s": {"600 K": 3.9e-05, "900 K": 0.0031}, "undoped_conductivity_over_relaxation_time_by_axis_1e18_per_ohm_m_s": {"a": {"600 K": 4.2e-05, "900 K": 0.0033}, "b": {"600 K": 3.6e-05, "900 K": 0.0029}, "c": {"600 K": 3.8e-05, "900 K": 0.0031}}, "undoped_carriers_of_each_sign_per_cm3": {"600 K": 140000000000000.0, "900 K": 1.2e+16}, "fermi_level_below_the_valence_band_top_eV": {"300 K": [-0.05, 0.01, 0.11, 0.37], "600 K": [-0.19, -0.07, 0.08, 0.36], "900 K": [-0.35, -0.17, 0.03, 0.34]}, "conductivity_mass_in_electron_masses": {"300 K": [0.49, 0.52, 0.62, 0.82], "600 K": [0.61, 0.62, 0.66, 0.85], "900 K": [0.68, 0.68, 0.71, 0.89]}, "seebeck_mass_in_electron_masses": {"300 K": [0.58, 0.64, 0.9, 0.84], "600 K": [0.83, 0.84, 0.93, 0.9], "900 K": [0.91, 0.91, 0.94, 0.95]}, "highest_power_factor_over_relaxation_time_1e10_W_per_m_K2_s": {"300 K": 5.9, "600 K": 17, "900 K": 27}, "doping_at_that_power_factor_per_cm3": {"300 K": 2e+20, "600 K": 2e+20, "900 K": 3e+20}, "seebeck_coefficient_at_that_power_factor_microvolt_per_K": {"300 K": 91, "600 K": 135, "900 K": 152}, "with_a_coefficient_of_at_least_100_microvolt_per_K": {"highest_power_factor_over_relaxation_time_1e10_W_per_m_K2_s": {"300 K": 5.9}, "doping_at_that_power_factor_per_cm3": {"300 K": 1e+20}, "seebeck_coefficient_at_that_power_factor_microvolt_per_K": {"300 K": 101}}, "gap_of_these_bands_eV": 1.16}, "structure": {"cell": {"a": 4.538, "b": 9.084, "c": 6.394}, "sites": [["Cd", "1a", 0, 0, 0], ["Cd", "1b", 0, 0.5, 0.0353], ["Cd", "2h", 0.5, 0.2618, 0.5], ["Te", "1c", 0.5, 0, 0.2603], ["Te", "2g", 0, 0.2581, 0.7595], ["Se", "1d", 0.5, 0.5, 0.2581]], "relaxed_in": "r²SCAN+rVV10", "starting_structure": "a calculated one from the Materials Project"}, "ground_state": {"method": "r²SCAN+rVV10", "program": "dft", "energy_above_hull_meV_per_atom": 8, "magnetic_order": "none"}, "notes_on_the_results": {"notes": ["The bands are r²SCAN's, corrected by a fit to HSE06's own levels at 38 k-points. Near the edges the fit misses a point that is left out of it by about 1 meV, on average.", "The bands have a gap of 1.16 eV, against a gap of 0.82 eV in r²SCAN with spin–orbit coupling.", "Within 0.3 eV of their top, the valence bands have maxima at Γ (one valley) and at Γ (one valley, 0.08 eV lower).", "The sums count the calculated bands' states within 1.2 eV of the band edges, with BoltzTraP2's limit on the Fermi function's argument (fd._FD_XMAX) set to 60. For the second set, our script finds the mean squared velocity at each energy in bins of 0.005 meV, on up to eight randomly shifted k-meshes.", "BoltzTraP2 interpolated the bands from 618 k-points that symmetry leaves distinct, and misses further points near the edges by about 1 meV. The crystal's lattice planes lie up to 9.1 Å apart, so each k-point near a band edge was put on a line of 16 across the zone, at right angles to those planes. As a check, the sums were repeated with lines of half as many, and with a Fourier series that is smoother from one line to the next, each time with other random shifts. That changes the given tables of Seebeck coefficients and conductivities by 1% or less, with a coefficient's size taken as at least 86 μV/K and at most 500.", "At 900 K and light doping, the undoped crystal's own electrons and holes shrink the second set's values. Those values then hang on the gap.", "The undoped values hang on the gap, and the coefficient above all on the assumption that electrons and holes have the same relaxation time. At 600 and 900 K they hold only for a perfect crystal, since a real one's defects can outnumber so few carriers. At 300 K so few carriers cross the gap that they aren't given.", "The highest power factor is sought among the dopings of 10¹⁷ to 10²¹ per cm³ that give the coefficient the carriers' own sign, and leave the Fermi level within 0.5 eV of the gap. At 300 K its coefficient is under 100 μV/K in size, so the carriers' own conduction of heat would leave a poor thermoelectric."]}, "run_times": {"this_property": ["r²SCAN single point, 2 runs (8 atoms): 12 s (36 k-points) and 19 s (140 k-points) on 4 vCPUs.", "r²SCAN single point with band energies, 2 runs (8 atoms, 36 k-points): 8 s (bands at 4 k-points) and 22 s (bands at 78 k-points) on 4 vCPUs (AMD EPYC 9R45).", "r²SCAN+SOC single point with band energies, 9 runs (8 atoms, 36 k-points): from 17 s (bands at 14 k-points) to 1.9 min (bands at 93 k-points) on 16 vCPUs, summing to 10 min.", "r²SCAN+SOC single point with band energies (8 atoms, 36 k-points, bands at 8 k-points): 35 s on 4 vCPUs (AMD EPYC).", "Gaussian-process model of a hybrid's correction to the bands, 3 runs: 2 s each on 4 vCPUs (Intel Xeon), summing to 6 s.", "HSE06+SOC single point with band energies, 2 runs (8 atoms, 18 k-points, light settings): 4.2 min (bands at 12 k-points) and 6.3 min (bands at 18 k-points) on 16 vCPUs.", "BoltzTraP2, band interpolation and Boltzmann transport, 3 runs (8 atoms, 10 bands): from 20 s (370 irreducible k-points) to 30 s (618 irreducible k-points) on 4 vCPUs (AMD EPYC), summing to 71 s.", "BoltzTraP2, band interpolation and search for valleys (8 atoms, 10 bands, 162 irreducible k-points): 9 s on 4 vCPUs (AMD EPYC).", "Together these used 5.8 vCPU-hours."]}}